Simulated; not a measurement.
{"material": "amorphous Nb₀.₆Hf₀.₄O₂.₃ on Si", "family": "amorphous insulators on silicon, germanium and other cubic channels", "design": {"channel": "Si", "host": "Nb", "guest": "Hf", "share": 0.4, "nitrogen": 0}, "what": "one periodic stack of amorphous Nb₀.₆Hf₀.₄O₂.₃ and Si(001), with two interfaces", "formula": "Hf13Nb20O92Si88", "method": "A stack is periodic, with two abrupt interfaces on Si(001), and has no native oxide, interlayer, hydrogen or fixed charge. The insulator has just enough extra anions to take the electrons of the faces' cut bonds. The insulator was melted and quenched between the faces by the learned potential PET-MAD, with every mass set to 25 u, under restraints that keep the channel whole, its back bonds free of anions, the anions apart and the film unpolarised. Then r²SCAN relaxed it for up to about eight steps at one k-point, with the channel's inner planes held, and lined up the two sides by the potentials at their atoms. The insulator's edges are medians over 6 cells of the glass alone, which PET-MAD quenched and r²SCAN relaxed. They are from PBE0 with 1/ε∞ of exact exchange, in one snapshot of PET-MAD's zero-point and 300 K vibrations. The channel's edges are HSE06's at r²SCAN's lattice, with the valence edge raised as spin–orbit coupling raises r²SCAN's. The code is our DFT code, but for the channel's lattice and spin–orbit shift and the glass's ε∞, which are VASP's.", "check_against_measurements": {"summary": "This method failed its check, against internal photoemission from one group on 12 channels and photoemission from seven groups on silicon. Between channels, a change in the insulator's conduction edge over the channel's valence edge was 0.68 eV off (root mean square), where 0.5 was allowed and predicting no change gives 0.70. A change of insulator was 0.69 eV off for electrons, against 0.64, and 0.87 for holes, against 0.92. Without silica, both were about twice as far off as predicting no change. Against internal photoemission, the conduction edges of insulators other than silica lay 0.5 eV too low on silicon, on average, and 0.5 eV too high on germanium. Barriers for holes were 0.7 eV too high on average, and Al₂O₃'s and HfO₂'s on silicon 0.9 to 2.3 eV too high. Nine of the alloy channels weren't compared, SiGe among them. The channel's gap, which the barrier for electrons subtracts, is unchecked, as are the density, the permittivity and the bonds.", "properties": {}}, "caveats": ["The potential feels no long-range field, and it sets where the ions near the interface end up, and so the interface's dipole. Melting eight pairs again in r²SCAN moved their mean barriers by up to 0.7 eV, and the standard errors leave that out.", "A stack has a gap if r²SCAN gives it over 0.3 eV at its one k-point. The others are averaged in, and the mean is unsound if they are the majority.", "By our own rule, a cell is partly crystallised if its cations' strongest Bragg peak is over half a perfect crystal's. Glassy ones have 0.15 to 0.4 of it, and some lie between.", "The hybrid's gaps of these glasses can miss those of real films by about 2 eV either way. Silica's is 9.9 eV against a measured 8.9 (Afanas'ev and Stesmans, 2000)."], "this_stack": {"electron_barrier_ev": 0.234, "hole_barrier_ev": 3.859, "r2scan_gap_at_one_k_point_ev": 0.463}, "mean_of_all_stacks": {"electron_barrier_ev": 0.234, "hole_barrier_ev": 3.859, "percent_with_a_gap": 60.0}, "partly_crystallised": false, "strongest_bragg_peak_of_the_cations": 0.353, "mean_atom_of_the_channel_faces": {"bonds_to_insulator_anions": 2.0, "bonds_to_insulator_cations": 0.0, "bonds_along_the_face": 0.0, "share_with_under_four_bonds": 0.0}, "largest_force_left_ev_angstrom": 0.117, "quench_ps": 14.1, "structure_from_learned_potential": {"lattice_angstrom": [[10.88, 0.0, 0.0], [0.0, 10.88, 0.0], [0.0, 0.0, 32.585]], "sites_fractional": [["Si", 0.9742, 0.9838, 0.4124], ["Si", 0.2653, 0.2795, 0.4177], ["Si", 0.0301, 0.5067, 0.421], ["Si", 0.2231, 0.7255, 0.4201], ["Si", 0.5152, 0.03, 0.4232], ["Si", 0.7399, 0.2164, 0.4194], ["Si", 0.4801, 0.475, 0.4234], ["Si", 0.7776, 0.7738, 0.419], ["Si", 0.1294, 0.3798, 0.373], ["Si", 0.3744, 0.1294, 0.3786], ["Si", 0.1242, 0.8704, 0.3765], ["Si", 0.3748, 0.6213, 0.3797], ["Si", 0.6282, 0.3717, 0.3811], ["Si", 0.867, 0.1198, 0.3707], ["Si", 0.6205, 0.8768, 0.3806], ["Si", 0.8797, 0.6199, 0.38], ["Si", 0.9998, 0.2504, 0.3338], ["Si", 0.2509, 0.0003, 0.336], ["Si", 0.9982, 0.7466, 0.3347], ["Si", 0.2546, 0.5042, 0.3332], ["Si", 0.5019, 0.2519, 0.3358], ["Si", 0.7408, 0.9929, 0.3328], ["Si", 0.4986, 0.7494, 0.337], ["Si", 0.75, 0.4989, 0.3371], ["Si", 0.125, 0.125, 0.2921], ["Si", 0.375, 0.375, 0.2921], ["Si", 0.125, 0.625, 0.2921], ["Si", 0.375, 0.875, 0.2921], ["Si", 0.625, 0.125, 0.2921], ["Si", 0.875, 0.375, 0.2921], ["Si", 0.625, 0.625, 0.2921], ["Si", 0.875, 0.875, 0.2921], ["Si", 0.0, 0.0, 0.2504], ["Si", 0.25, 0.25, 0.2504], ["Si", 0.0, 0.5, 0.2504], ["Si", 0.25, 0.75, 0.2504], ["Si", 0.5, 0.0, 0.2504], ["Si", 0.75, 0.25, 0.2504], ["Si", 0.5, 0.5, 0.2504], ["Si", 0.75, 0.75, 0.2504], ["Si", 0.125, 0.375, 0.2087], ["Si", 0.375, 0.125, 0.2087], ["Si", 0.125, 0.875, 0.2087], ["Si", 0.375, 0.625, 0.2087], ["Si", 0.625, 0.375, 0.2087], ["Si", 0.875, 0.125, 0.2087], ["Si", 0.625, 0.875, 0.2087], ["Si", 0.875, 0.625, 0.2087], ["Si", 0.0, 0.25, 0.1669], ["Si", 0.25, 0.0, 0.1669], ["Si", 0.0, 0.75, 0.1669], ["Si", 0.25, 0.5, 0.1669], ["Si", 0.5, 0.25, 0.1669], ["Si", 0.75, 0.0, 0.1669], ["Si", 0.5, 0.75, 0.1669], ["Si", 0.75, 0.5, 0.1669], ["Si", 0.125, 0.125, 0.1252], ["Si", 0.375, 0.375, 0.1252], ["Si", 0.125, 0.625, 0.1252], ["Si", 0.375, 0.875, 0.1252], ["Si", 0.625, 0.125, 0.1252], ["Si", 0.875, 0.375, 0.1252], ["Si", 0.625, 0.625, 0.1252], ["Si", 0.875, 0.875, 0.1252], ["Si", 0.0006, 0.0018, 0.0844], ["Si", 0.2427, 0.2545, 0.0831], ["Si", 0.9998, 0.5046, 0.0829], ["Si", 0.2473, 0.7492, 0.0826], ["Si", 0.4977, 0.0043, 0.0814], ["Si", 0.7443, 0.2504, 0.0844], ["Si", 0.4964, 0.5044, 0.0829], ["Si", 0.7392, 0.7586, 0.0826], ["Si", 0.1266, 0.3841, 0.0393], ["Si", 0.3615, 0.1266, 0.0414], ["Si", 0.1197, 0.8752, 0.0419], ["Si", 0.3702, 0.6254, 0.0391], ["Si", 0.6143, 0.3703, 0.0427], ["Si", 0.8739, 0.1279, 0.0448], ["Si", 0.6214, 0.885, 0.0358], ["Si", 0.8673, 0.6322, 0.0442], ["Si", 0.9717, 0.2773, 0.0044], ["Si", 0.2543, 0.9847, 0.9985], ["Si", 0.9713, 0.7721, 0.0021], ["Si", 0.2677, 0.4849, 0.9932], ["Si", 0.4668, 0.2669, 0.0002], ["Si", 0.7801, 0.9938, 0.9973], ["Si", 0.4651, 0.7773, 0.9979], ["Si", 0.7617, 0.483, 0.0069], ["O", 0.5997, 0.3796, 0.6564], ["O", 0.0191, 0.183, 0.527], ["O", 0.9039, 0.2827, 0.7334], ["O", 0.3996, 0.3524, 0.7222], ["O", 0.9269, 0.4761, 0.7988], ["Hf", 0.3805, 0.9495, 0.617], ["O", 0.7943, 0.1463, 0.6757], ["O", 0.0124, 0.0724, 0.4506], ["O", 0.8545, 0.5088, 0.6959], ["O", 0.4826, 0.1818, 0.8815], ["O", 0.4952, 0.4252, 0.9049], ["Hf", 0.744, 0.8564, 0.7749], ["O", 0.2777, 0.7979, 0.4586], ["O", 0.0457, 0.0965, 0.7004], ["Hf", 0.6112, 0.658, 0.5007], ["O", 0.677, 0.3676, 0.7366], ["O", 0.8061, 0.7515, 0.7318], ["Nb", 0.3664, 0.6323, 0.8335], ["Nb", 0.1678, 0.7186, 0.5827], ["O", 0.2024, 0.6326, 0.8085], ["Hf", 0.092, 0.0295, 0.5582], ["O", 0.7206, 0.3013, 0.9245], ["O", 0.028, 0.1421, 0.8071], ["O", 0.36, 0.8821, 0.9846], ["O", 0.7482, 0.5263, 0.8735], ["O", 0.3701, 0.3743, 0.9841], ["O", 0.4423, 0.9955, 0.4655], ["O", 0.279, 0.781, 0.6227], ["Nb", 0.6003, 0.1144, 0.914], ["O", 0.9996, 0.5972, 0.8816], ["O", 0.3239, 0.9344, 0.8861], ["O", 0.0242, 0.6311, 0.7379], ["O", 0.117, 0.4421, 0.689], ["Nb", 0.8578, 0.0649, 0.8284], ["O", 0.2061, 0.182, 0.8719], ["O", 0.4281, 0.8796, 0.6888], ["Nb", 0.8656, 0.5956, 0.8334], ["O", 0.1388, 0.3553, 0.7735], ["O", 0.0011, 0.4151, 0.4598], ["Hf", 0.0806, 0.0275, 0.7599], ["O", 0.5712, 0.6019, 0.7086], ["O", 0.3729, 0.3733, 0.4344], ["O", 0.5685, 0.8669, 0.7487], ["Nb", 0.3519, 0.8942, 0.5036], ["O", 0.1425, 0.5445, 0.5974], ["O", 0.4934, 0.7263, 0.9515], ["O", 0.8765, 0.8809, 0.9872], ["O", 0.3651, 0.2667, 0.8067], ["O", 0.9478, 0.3086, 0.875], ["O", 0.0279, 0.6983, 0.9636], ["Nb", 0.119, 0.6663, 0.9139], ["Nb", 0.0079, 0.2345, 0.4734], ["Hf", 0.9031, 0.6976, 0.6872], ["Hf", 0.1604, 0.0129, 0.8972], ["O", 0.4188, 0.7039, 0.785], ["Nb", 0.5674, 0.9931, 0.7008], ["O", 0.1058, 0.8308, 0.9005], ["O", 0.0005, 0.2122, 0.9609], ["O", 0.2246, 0.0671, 0.597], ["Hf", 0.4587, 0.7309, 0.7274], ["O", 0.097, 0.2796, 0.6207], ["O", 0.9095, 0.9628, 0.7786], ["Hf", 0.3728, 0.3305, 0.8645], ["O", 0.6936, 0.5358, 0.9651], ["O", 0.7542, 0.9314, 0.8321], ["Hf", 0.4472, 0.2677, 0.6689], ["O", 0.8791, 0.8799, 0.4303], ["O", 0.2236, 0.9675, 0.6635], ["O", 0.5363, 0.5252, 0.4665], ["Hf", 0.9985, 0.441, 0.738], ["Nb", 0.6572, 0.4541, 0.9151], ["Nb", 0.753, 0.1987, 0.7342], ["O", 0.526, 0.1853, 0.9634], ["O", 0.7586, 0.072, 0.9551], ["Nb", 0.0988, 0.7415, 0.7815], ["O", 0.0986, 0.8547, 0.7267], ["O", 0.2144, 0.4181, 0.8615], ["O", 0.7409, 0.1248, 0.8761], ["O", 0.9099, 0.8857, 0.6716], ["O", 0.6819, 0.6764, 0.5583], ["Nb", 0.1807, 0.4176, 0.6364], ["O", 0.5027, 0.7373, 0.8593], ["O", 0.198, 0.9773, 0.5132], ["O", 0.1929, 0.0329, 0.9561], ["O", 0.8686, 0.3843, 0.9936], ["O", 0.2121, 0.5459, 0.9522], ["O", 0.5638, 0.1699, 0.7125], ["O", 0.7451, 0.682, 0.8078], ["O", 0.1795, 0.2437, 0.4571], ["O", 0.2488, 0.1107, 0.7527], ["O", 0.3492, 0.3952, 0.6337], ["Nb", 0.2891, 0.274, 0.757], ["O", 0.6284, 0.1246, 0.435], ["Nb", 0.1352, 0.1236, 0.6533], ["O", 0.757, 0.6793, 0.6456], ["O", 0.8326, 0.2419, 0.4581], ["Nb", 0.682, 0.7794, 0.6047], ["O", 0.4357, 0.4833, 0.8317], ["O", 0.9713, 0.056, 0.8821], ["O", 0.057, 0.8469, 0.5728], ["O", 0.488, 0.7755, 0.5036], ["O", 0.2847, 0.6878, 0.7105], ["Hf", 0.8824, 0.1901, 0.9151], ["Nb", 0.6779, 0.477, 0.6943], ["O", 0.1567, 0.8964, 0.7979], ["O", 0.1246, 0.618, 0.4348], ["O", 0.7164, 0.0203, 0.7381], ["Nb", 0.8421, 0.0088, 0.6437], ["O", 0.7324, 0.7217, 0.4632], ["O", 0.4678, 0.0879, 0.6475], ["O", 0.5558, 0.9495, 0.9149], ["O", 0.7741, 0.1764, 0.7933], ["O", 0.9701, 0.7371, 0.8171], ["O", 0.9856, 0.0674, 0.6146], ["O", 0.2606, 0.2174, 0.6768], ["O", 0.7766, 0.9235, 0.5944], ["O", 0.5219, 0.8171, 0.6123], ["Hf", 0.0924, 0.296, 0.8404], ["O", 0.2629, 0.7328, 0.5396], ["Nb", 0.4374, 0.8174, 0.903], ["Nb", 0.1925, 0.7996, 0.6808], ["O", 0.0706, 0.7112, 0.6545], ["O", 0.6712, 0.9317, 0.6627], ["O", 0.2962, 0.6841, 0.889], ["O", 0.4032, 0.951, 0.5566]]}, "structure_after_r2scan": {"lattice_angstrom": [[10.88, 0.0, 0.0], [0.0, 10.88, 0.0], [0.0, 0.0, 32.585]], "sites_fractional": [["Si", 0.9765, 0.98, 0.4105], ["Si", 0.2696, 0.2769, 0.4162], ["Si", 0.0341, 0.5037, 0.4198], ["Si", 0.2272, 0.7205, 0.4186], ["Si", 0.5221, 0.0259, 0.4203], ["Si", 0.7442, 0.2127, 0.4176], ["Si", 0.4849, 0.4704, 0.4216], ["Si", 0.7812, 0.7714, 0.417], ["Si", 0.1328, 0.3773, 0.3723], ["Si", 0.3769, 0.1258, 0.3782], ["Si", 0.128, 0.8677, 0.3764], ["Si", 0.379, 0.6182, 0.3793], ["Si", 0.6323, 0.3685, 0.3804], ["Si", 0.8704, 0.1168, 0.3694], ["Si", 0.6242, 0.8731, 0.3792], ["Si", 0.8824, 0.6165, 0.3797], ["Si", 0.0008, 0.2504, 0.3333], ["Si", 0.2514, 0.9993, 0.3355], ["Si", 0.9992, 0.7459, 0.3345], ["Si", 0.2556, 0.5043, 0.3326], ["Si", 0.5025, 0.2508, 0.3354], ["Si", 0.7415, 0.9926, 0.332], ["Si", 0.499, 0.7484, 0.3361], ["Si", 0.7508, 0.4985, 0.3365], ["Si", 0.125, 0.125, 0.2921], ["Si", 0.375, 0.375, 0.2921], ["Si", 0.125, 0.625, 0.2921], ["Si", 0.375, 0.875, 0.2921], ["Si", 0.625, 0.125, 0.2921], ["Si", 0.875, 0.375, 0.2921], ["Si", 0.625, 0.625, 0.2921], ["Si", 0.875, 0.875, 0.2921], ["Si", 0.0, 0.0, 0.2504], ["Si", 0.25, 0.25, 0.2504], ["Si", 0.0, 0.5, 0.2504], ["Si", 0.25, 0.75, 0.2504], ["Si", 0.5, 0.0, 0.2504], ["Si", 0.75, 0.25, 0.2504], ["Si", 0.5, 0.5, 0.2504], ["Si", 0.75, 0.75, 0.2504], ["Si", 0.125, 0.375, 0.2087], ["Si", 0.375, 0.125, 0.2087], ["Si", 0.125, 0.875, 0.2087], ["Si", 0.375, 0.625, 0.2087], ["Si", 0.625, 0.375, 0.2087], ["Si", 0.875, 0.125, 0.2087], ["Si", 0.625, 0.875, 0.2087], ["Si", 0.875, 0.625, 0.2087], ["Si", 0.0, 0.25, 0.1669], ["Si", 0.25, 0.0, 0.1669], ["Si", 0.0, 0.75, 0.1669], ["Si", 0.25, 0.5, 0.1669], ["Si", 0.5, 0.25, 0.1669], ["Si", 0.75, 0.0, 0.1669], ["Si", 0.5, 0.75, 0.1669], ["Si", 0.75, 0.5, 0.1669], ["Si", 0.125, 0.125, 0.1252], ["Si", 0.375, 0.375, 0.1252], ["Si", 0.125, 0.625, 0.1252], ["Si", 0.375, 0.875, 0.1252], ["Si", 0.625, 0.125, 0.1252], ["Si", 0.875, 0.375, 0.1252], ["Si", 0.625, 0.625, 0.1252], ["Si", 0.875, 0.875, 0.1252], ["Si", 0.0022, 0.0006, 0.084], ["Si", 0.2453, 0.2532, 0.0829], ["Si", 0.0017, 0.5033, 0.0828], ["Si", 0.2488, 0.748, 0.0824], ["Si", 0.5004, 0.0032, 0.0815], ["Si", 0.7458, 0.2494, 0.0839], ["Si", 0.4984, 0.5033, 0.0826], ["Si", 0.7422, 0.7569, 0.0823], ["Si", 0.1306, 0.3844, 0.039], ["Si", 0.3681, 0.1276, 0.0411], ["Si", 0.1232, 0.8748, 0.0411], ["Si", 0.3734, 0.6253, 0.0385], ["Si", 0.6184, 0.372, 0.0416], ["Si", 0.8778, 0.1282, 0.044], ["Si", 0.6269, 0.8863, 0.0355], ["Si", 0.872, 0.6321, 0.0434], ["Si", 0.9776, 0.2772, 0.0042], ["Si", 0.2619, 0.9844, 0.9995], ["Si", 0.9755, 0.772, 0.0009], ["Si", 0.2725, 0.4843, 0.9931], ["Si", 0.4721, 0.2684, 0.9993], ["Si", 0.787, 0.9938, 0.9967], ["Si", 0.471, 0.7783, 0.9987], ["Si", 0.7687, 0.4821, 0.0061], ["O", 0.6191, 0.3773, 0.6522], ["O", 0.0253, 0.1729, 0.5254], ["O", 0.9204, 0.2768, 0.7309], ["O", 0.4099, 0.3465, 0.7194], ["O", 0.9353, 0.4787, 0.7951], ["Hf", 0.3964, 0.945, 0.6136], ["O", 0.8058, 0.1406, 0.6737], ["O", 0.0178, 0.0695, 0.4483], ["O", 0.8754, 0.5055, 0.6934], ["O", 0.4984, 0.1837, 0.8794], ["O", 0.5071, 0.4279, 0.905], ["Hf", 0.763, 0.8567, 0.7731], ["O", 0.2854, 0.7895, 0.458], ["O", 0.06, 0.0933, 0.696], ["Hf", 0.621, 0.6479, 0.4993], ["O", 0.6964, 0.3703, 0.7305], ["O", 0.825, 0.7506, 0.7301], ["Nb", 0.3842, 0.6329, 0.8342], ["Nb", 0.1796, 0.7123, 0.5835], ["O", 0.2259, 0.6331, 0.8057], ["Hf", 0.1008, 0.0204, 0.5545], ["O", 0.7303, 0.3004, 0.9219], ["O", 0.0415, 0.1414, 0.8053], ["O", 0.3667, 0.8827, 0.9833], ["O", 0.7611, 0.5228, 0.8704], ["O", 0.3731, 0.3727, 0.9819], ["O", 0.4521, 0.9861, 0.4632], ["O", 0.2951, 0.7799, 0.6222], ["Nb", 0.6125, 0.1178, 0.9137], ["O", 0.0113, 0.6025, 0.878], ["O", 0.334, 0.9362, 0.8873], ["O", 0.0444, 0.6265, 0.7341], ["O", 0.1385, 0.4307, 0.6887], ["Nb", 0.8706, 0.0694, 0.8278], ["O", 0.219, 0.1804, 0.8714], ["O", 0.4426, 0.8738, 0.688], ["Nb", 0.8806, 0.5956, 0.8318], ["O", 0.1518, 0.3581, 0.7739], ["O", 0.0052, 0.4121, 0.4587], ["Hf", 0.091, 0.0282, 0.7566], ["O", 0.579, 0.5957, 0.7045], ["O", 0.3764, 0.3709, 0.4333], ["O", 0.5873, 0.8619, 0.7467], ["Nb", 0.3645, 0.8851, 0.5009], ["O", 0.1613, 0.5379, 0.5992], ["O", 0.503, 0.728, 0.952], ["O", 0.8813, 0.8804, 0.9847], ["O", 0.3798, 0.2676, 0.8068], ["O", 0.9585, 0.3069, 0.8726], ["O", 0.0302, 0.6982, 0.9614], ["Nb", 0.128, 0.6671, 0.9136], ["Nb", 0.0129, 0.23, 0.4718], ["Hf", 0.9231, 0.6943, 0.686], ["Hf", 0.1719, 0.0138, 0.8988], ["O", 0.4481, 0.6958, 0.7856], ["Nb", 0.5812, 0.9899, 0.6988], ["O", 0.1171, 0.8326, 0.901], ["O", 0.0102, 0.2153, 0.96], ["O", 0.2339, 0.0556, 0.5944], ["Hf", 0.476, 0.7268, 0.7278], ["O", 0.1119, 0.2762, 0.6159], ["O", 0.922, 0.9688, 0.7756], ["Hf", 0.3852, 0.3319, 0.8653], ["O", 0.7067, 0.5364, 0.9629], ["O", 0.7733, 0.9323, 0.8305], ["Hf", 0.4642, 0.2651, 0.6662], ["O", 0.8809, 0.8781, 0.4295], ["O", 0.2413, 0.9687, 0.6629], ["O", 0.5441, 0.5194, 0.4648], ["Hf", 0.0134, 0.4379, 0.7359], ["Nb", 0.6703, 0.4556, 0.9134], ["Nb", 0.7666, 0.1998, 0.7324], ["O", 0.5333, 0.1884, 0.9617], ["O", 0.7681, 0.0736, 0.9538], ["Nb", 0.1226, 0.7377, 0.7764], ["O", 0.1014, 0.8556, 0.7218], ["O", 0.226, 0.4171, 0.8611], ["O", 0.7539, 0.1245, 0.874], ["O", 0.9208, 0.8798, 0.6676], ["O", 0.6954, 0.6698, 0.5573], ["Nb", 0.2025, 0.4063, 0.6357], ["O", 0.5153, 0.7401, 0.8606], ["O", 0.2103, 0.9692, 0.5115], ["O", 0.2009, 0.0364, 0.9571], ["O", 0.874, 0.383, 0.9916], ["O", 0.2171, 0.5454, 0.9514], ["O", 0.5775, 0.1686, 0.71], ["O", 0.7621, 0.6877, 0.8073], ["O", 0.184, 0.2398, 0.4556], ["O", 0.2574, 0.1195, 0.7493], ["O", 0.3722, 0.3964, 0.6308], ["Nb", 0.3031, 0.2787, 0.7575], ["O", 0.6328, 0.1212, 0.4335], ["Nb", 0.1479, 0.1203, 0.6484], ["O", 0.7681, 0.6649, 0.6456], ["O", 0.8375, 0.2387, 0.4562], ["Nb", 0.6963, 0.7691, 0.6038], ["O", 0.4503, 0.4822, 0.8322], ["O", 0.9835, 0.0576, 0.8811], ["O", 0.0678, 0.8382, 0.5716], ["O", 0.4976, 0.7651, 0.5032], ["O", 0.2929, 0.7, 0.7178], ["Hf", 0.8936, 0.1914, 0.9147], ["Nb", 0.6956, 0.4816, 0.688], ["O", 0.1768, 0.8962, 0.7908], ["O", 0.1274, 0.6157, 0.4341], ["O", 0.7269, 0.0209, 0.7365], ["Nb", 0.8546, 0.0052, 0.6409], ["O", 0.7344, 0.7176, 0.4611], ["O", 0.4838, 0.0837, 0.6449], ["O", 0.5674, 0.9522, 0.914], ["O", 0.7853, 0.1793, 0.7912], ["O", 0.9908, 0.733, 0.8105], ["O", 0.9966, 0.0643, 0.6117], ["O", 0.2758, 0.2185, 0.6685], ["O", 0.7877, 0.9147, 0.5928], ["O", 0.5371, 0.8093, 0.6108], ["Hf", 0.1061, 0.2933, 0.8401], ["O", 0.2744, 0.727, 0.5403], ["Nb", 0.4492, 0.8204, 0.9045], ["Nb", 0.2126, 0.8028, 0.68], ["O", 0.091, 0.712, 0.653], ["O", 0.6842, 0.9259, 0.6614], ["O", 0.3054, 0.685, 0.888], ["O", 0.4181, 0.947, 0.5543]]}, "definitions": "The barrier for holes is the channel's valence edge less the insulator's, and that for electrons is the insulator's conduction edge less the channel's. By our own rule, the glass's valence edge passes over one filled level for every 20 anions, which in oxides usually puts it 0.2 to 0.7 eV under the highest, and with nitrogen can put it further. Its conduction edge passes over up to as many empty levels that are spread over fewer than ten atoms.", "run_times": ["r²SCAN and HSE06 on the channel's crystal in our DFT code (8 atoms): 26 s on 16 vCPUs (Intel Xeon).", "melt, quench and vibrations of the glass with PET-MAD, 6 runs (99 atoms): 2,102 to 2,988 s each on 4 vCPUs (AMD EPYC).", "r²SCAN relaxation of the glass in our DFT code, 6 runs (99 atoms): 211 to 707 s each on 16 vCPUs (AMD EPYC, Intel Xeon).", "levels of the glass in our DFT code, once with HSE06 and twice with dielectric-dependent PBE0, 6 runs (99 atoms): 361 to 695 s each on 16 vCPUs (AMD EPYC, Intel Xeon).", "melt and quench of the insulator on the channel with PET-MAD, 10 runs (213 atoms): 526 to 1,252 s each on 16 vCPUs (AMD EPYC, Intel Xeon).", "r²SCAN relaxation of the stack in our DFT code, 10 runs (213 atoms): 160 to 534 s each on 16 vCPUs (AMD EPYC, Intel Xeon)."]}